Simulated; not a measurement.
{"formula": "Na2UO4", "space_group": "Pccn", "property": "refractive index and optical absorption", "method": {"name": "r²SCAN with spin–orbit coupling, by independent particles, with the shift that would give HSE06's gap without the coupling, and without excitons, local fields or phonons", "program": "dft", "known_error": "In our tests it missed 15 measured gaps of compounds of Tl, Pb or Bi by 0.4 eV on average, mostly too low, and eight refractive indices were 4% too high."}, "notes": ["Each transition is smeared by 0.1 eV, which limits how well an onset is placed.", "The remaining notes are on the crystal's structure and ground state.", "A real form can lie above another if it is made at high pressure or temperature. DFT can also misrank two forms, as r²SCAN puts rutile above anatase, and hcp Co above bcc.", "Where empty 5f levels set the gap, that in r²SCAN can be far narrower than a hybrid functional's, and we haven't tested it against measurement.", "With spin–orbit coupling a gap in r²SCAN is usually too narrow, so it needn't be nearer the real one than the gap without."], "caution": "Some of these results are doubtful; see the notes after them.", "structure": {"cell": {"a": 5.901, "b": 11.943, "c": 5.905}, "sites": [["Na", "8e", 0.0283, 0.1568, 0.4578], ["U", "4a", 0, 0, 0], ["O", "8e", 0.0716, 0.1556, 0.0337], ["O", "8e", 0.1847, 0.5303, 0.8119]], "relaxed_in": "r²SCAN", "starting_structure": "a measured one from the Crystallography Open Database"}, "values": {"refractive_index_at_long_wavelengths": 1.85, "electronic_permittivity": 3.43, "refractive_index_at_589_nm": 1.9, "refractive_index_at_589_nm_by_polarisation": {"along a": 1.91, "along b": 1.89, "along c": 1.9}, "birefringence_at_long_wavelengths": 0.005, "birefringence_at_589_nm": 0.017, "abbe_number": 25, "onset_of_direct_absorption_at_1_per_μm_eV": 3.78, "onset_above_band_gap_eV": 0.24, "onset_of_direct_absorption_at_10_per_μm_eV": 4.59, "direct_absorption_at_589_nm_per_μm": 0, "efficiency_of_an_ideal_solar_cell_0.5_μm_thick_by_direct_absorption_percent": 0.5}, "ground_state": {"method": "r²SCAN", "program": "dft", "energy_above_hull_meV_per_atom": 37, "magnetic_order": "none"}, "notes_on_the_results": {"notes": ["Every transition is moved up by 1.74 eV, which without the coupling would make the least direct gap 4.03 eV, as in HSE06. The coupling narrows r²SCAN's least direct gap by 0.46 eV, to 1.83 eV, which the shift makes 3.57 eV. It narrows r²SCAN's band gap by 0.44 eV, and the same change turns the 3.98 eV in HSE06 into 3.54 eV.", "Some polarisation reaches 1 per μm at 3.71 eV, and at 4.42 eV all of them do, a spread of 0.71 eV. By axis, it is first reached at 3.77 eV along a, 4.42 eV along b and 3.71 eV along c.", "Up to 11 eV, the mean ε₂, smoothed by 0.1 eV, has peaks of 2.6 at 6.5 eV and 3.6 at 9.6 eV.", "Without the coupling, by the same functional and shift, absorption would reach 1 per μm at 4.42 eV, which is 0.44 eV above its band gap of 3.98 eV; the spread between polarisations would be 0.44 eV; the index at 589 nm would be 1.90; the Abbe number would be 26.0; a film's efficiency would be 0.0%.", "With an empty 5f shell, the real absorption can begin far under HSE06's gap. UO₃'s begins about 1 eV under it (Wei et al., Chem. Sci. 16, 6744, 2025), and uranyl salts absorb from 2.5 eV (Skrodzki et al., Sci. Rep. 8, 11629, 2018), though our HSE06 gives UO₂F₂ a gap of 5.0 eV. r²SCAN misplaces the f levels of uranium, so the transitions from or to them are unreliable.", "HSE06's own gap with the coupling is 3.37 eV, where this spectrum takes 3.54.", "The remaining notes are on the crystal's structure and ground state.", "The crystal lies 37 meV per atom above another structure of this formula, one from the Materials Project in space group Pbam."]}, "run_times": {"this_property": ["r²SCAN single point (28 atoms, 24 k-points): 16 s on 4 vCPUs (AMD EPYC).", "HSE06 single point with band energies (28 atoms, 24 k-points, bands at 6 k-points): 4.2 min on 16 vCPUs (AMD EPYC).", "r²SCAN+SOC single point with band energies (28 atoms, 24 k-points, with a search for the band edges over many further k-points): 25 s on 16 vCPUs (AMD EPYC).", "r²SCAN+SOC single point with independent-particle optics (28 atoms, 75 k-points, 2,025-point k-mesh for the optics, 272 empty bands): 1.7 h on 32 vCPUs (Intel Xeon).", "r²SCAN single point with independent-particle optics (28 atoms, 75 k-points, 2,025-point k-mesh for the optics, 248 bands): 2.6 min on 16 vCPUs (AMD EPYC).", "r²SCAN single point with independent-particle optics (28 atoms, 48 k-points, 24-point k-mesh for the optics, 248 bands, k·p interpolation between the k-points): 3.0 min on 4 vCPUs (AMD EPYC).", "Together these used 56 vCPU-hours."]}}